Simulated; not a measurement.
{"formula": "SrAuScSe3", "space_group": "P2_1/m", "property": "electronic permittivity and Born charges", "method": {"name": "HSE06 perturbation theory, with the ions held, on the structure from r²SCAN", "program": "dft", "known_error": "In our tests of HSE06 on 19 crystals without moments, the electronic permittivity was typically 2% from the measured one, and at worst 35% too low."}, "caution": "Some of these results are doubtful; see the notes after them.", "structure": {"cell": {"a": 8.034, "b": 4.033, "c": 9.32, "beta": 105.9}, "sites": [["Sr", "2e", 0.2157, 0.25, 0.2563], ["Au", "2e", 0.1138, 0.25, 0.5823], ["Sc", "2e", 0.6787, 0.25, 0.166], ["Se", "2e", 0.0946, 0.25, 0.8595], ["Se", "2e", 0.5617, 0.25, 0.8623], ["Se", "2e", 0.6982, 0.25, 0.4644]], "relaxed_in": "r²SCAN", "starting_structure": "a calculated one from the Open Quantum Materials Database"}, "values": {"electronic_permittivity": null, "refractive_index": null, "principal_refractive_indices": null, "birefringence": null, "reflectance_below_the_gap": null, "electronic_polarisability_Å3_per_formula_unit": null, "electronic_permittivity_tensor": null, "born_charges_e": null}, "ground_state": {"method": "r²SCAN", "program": "dft", "energy_above_hull_meV_per_atom": 66, "magnetic_order": "none"}, "notes_on_the_results": {"notes": ["The numbers that follow are only as calculated, and are too unsure to count as results. The response to a field didn't converge with the k-points of our usual mesh, and no finer one was run.", "Electronic permittivity ε∞, with the ions held: 8.09 along b, and from 6.90 to 7.68 in the plane of a and c, with a mean of 7.56. Well below the gap and above the vibrations, the mean gives a refractive index of 2.749, and the birefringence is 0.219.", "Born charges in e, as means over directions: Sr +2.91 (principal values +2.57, +2.61 and +3.55), Au +0.92 (principal values +0.47, +1.04 and +1.26), Sc +3.52 (principal values +1.90, +4.23 and +4.43), Se1 −2.41 (principal values −2.85, −2.29 and −2.07), Se2 −2.52 (principal values −2.94, −2.53 and −2.09), Se3 −2.42 (principal values −2.85, −2.47 and −1.95).", "Where the gap without exact exchange is narrow or closed, as it is here, HSE06's electronic permittivity can be far off.", "Spin–orbit coupling closes the gap in r²SCAN, so these values, which leave it out, may be far off.", "The structure's stability wasn't tested in HSE06. In r²SCAN a vibration at Γ is imaginary, at 26i cm⁻¹.", "The remaining notes are on the crystal's structure and ground state.", "In r²SCAN, a gap as narrow as this crystal's is often half the real one, or less."]}, "run_times": {"this_property": ["HSE06 single point (12 atoms, 30 k-points): 40 s on 16 vCPUs (Intel Xeon).", "HSE06 DFPT permittivity and Born charges with their ground state (12 atoms, 30 k-points): 17 min on 32 vCPUs (Intel Xeon).", "Together these used 9.0 vCPU-hours."]}}